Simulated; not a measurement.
{"formula": "Co7Ni9", "space_group": "Pm-3m", "property": "magnetic moments under pressure", "method": {"name": "r²SCAN, from cells of slightly less and more volume with the shape and atoms relaxed, at 0 K", "program": "dft", "known_error": "In our tests of r²SCAN on three strongly magnetic metals, the net moment's fall with pressure was within 12% of the measured one in two of them, but three times too small in YFe₂, and in 29 crystals whose d ln m/d ln V was 1 or more, another meta-GGA found no magnetic order in half, and typically differed by a factor of two in the rest."}, "notes": ["The remaining notes are on the crystal's structure and ground state.", "r²SCAN puts the magnetic metals Cr, Fe and Co too low in energy beside many of their compounds, so one that has been made can seem unstable, most of all where that element is among its competing phases.", "r²SCAN can give a metal moments that are too large, or that the real one lacks, and can choose the wrong order."], "caution": "Some of these results are doubtful; see the notes after them.", "structure": {"cell": {"a": 5.596}, "sites": [["Co", "1a", 0, 0, 0], ["Co", "3c", 0, 0.5, 0.5], ["Co", "3d", 0.5, 0, 0], ["Ni", "1b", 0.5, 0.5, 0.5], ["Ni", "8g", 0.2489, 0.2489, 0.2489]], "relaxed_in": "r²SCAN", "starting_structure": "a guess, made by putting other elements into another crystal's structure, and relaxing or resizing it with learned potentials"}, "values": {"log_moment_slope_with_log_volume": 0.34, "hydrostatic_bulk_modulus_GPa": 191}, "ground_state": {"method": "r²SCAN", "program": "dft", "energy_above_hull_meV_per_atom": 141, "magnetic_order": "ferromagnetic"}, "notes_on_the_results": {"notes": ["With 2% less and more volume (steps of 0.02 in ln V), and the shape and atoms relaxed, in the same magnetic order, the pressure changes by +3.90 and −3.72 GPa, which is a bulk modulus of 191 GPa.", "The integral of the spin density's size, which is 1.45 μB per atom, changes by −0.72% when squeezed and by +0.64% when stretched, so d ln m/d ln V is 0.34. The net moment changes by −0.143 and +0.106 μB per formula unit.", "In this method a strain lowers the structure's energy, so it is mechanically unstable, and these results are for it with its symmetry kept."]}, "run_times": {"this_property": ["r²SCAN relaxation in a fixed cell, 3 runs (16 atoms, 500 k-points, spin-polarised, 3 steps): 27 to 30 s each on 16 vCPUs (AMD EPYC), summing to 87 s."]}}